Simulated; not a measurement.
{"formula": "Fe2OF3", "space_group": "Imma", "property": "Bader charges", "method": {"name": "r²SCAN+U (U = 2.5 eV on Fe), with Bader's analysis of the density", "program": "our DFT code", "known_error": "In our tests on over 100 crystals, our DFT code's and VASP's mean charges of an element differed by 0.01 e in the median, and by about 0.3 e at most, in perchlorates, where our DFT code's match a calculation with all the electrons."}, "notes": ["Sites are numbered by element in the order of the structure's list, and are given only where an element's atoms differ by 0.05 e or more.", "A Bader charge is not an oxidation state: in a salt it's usually smaller, and in an alloy it also counts how the atoms share the space.", "Our own script averages the atoms' charges, and gives any maximum of the density on a bond between two like atoms of a non-metal or metalloid to those atoms.", "The remaining notes are on the crystal's structure and ground state.", "In our tests on five chlorides and bromides, the gap in r²SCAN with a U was up to 1.5 eV too narrow. We have tested no fluoride, whose gap may be several eV too narrow.", "r²SCAN+U can choose the wrong magnetic order, or give one to a crystal that really has none."], "caution": "The crystal's structure or ground state is in some doubt; see the notes after the results.", "values": {"mean_charges_e": {"Fe": 1.81, "O": -1.24, "F": -0.79}, "charges_of_unlike_sites_e": {"Fe1": 2.03, "Fe2": 1.58}, "mean_basin_volumes_Å3": {"Fe": 8.6, "O": 13.7, "F": 12.9}}, "structure": {"cell": {"a": 6.149, "b": 6.856, "c": 6.594}, "sites": [["Fe", "4c", 0.25, 0.25, 0.25], ["Fe", "4e", 0, 0.25, 0.7117], ["O", "4e", 0, 0.25, 0.4226], ["F", "4e", 0, 0.25, 0.0336], ["F", "8g", 0.25, 0.5416, 0.25]], "relaxed_in": "r²SCAN+U (U = 2.5 eV on Fe)", "starting_structure": "a calculated one from the Materials Project"}, "ground_state": {"method": "r²SCAN+U", "program": "our DFT code", "energy_above_hull_meV_per_atom": 43, "magnetic_order": "ferrimagnetic"}, "notes_on_the_results": {"notes": ["The remaining notes are on the crystal's structure and ground state.", "Another structure of this formula, one from the Materials Project in space group Amm2, lies 14 meV per atom below the crystal."]}, "run_times": {"this_property": ["Our DFT code, r²SCAN+U single point with Bader charges (12 atoms, 256 k-points, spin-polarised): 49 s on 4 vCPUs (AMD EPYC)."]}}